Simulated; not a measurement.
{"formula": "CsPbBr2Cl", "space_group": "Cmcm", "property": "orbital make-up of the electronic states", "method": {"name": "r²SCAN+rVV10, with Löwdin's projections of the states", "program": "our DFT code", "known_error": "In our tests on 61 crystals, our DFT code and VASP agreed within 0.05 eV on a centre and 1 point on a share nine times in ten, but another choice of orbitals often changes a share by 10 to 60% of itself, and typically moves a centre by 0.1 eV, or by 0.3 for an early metal's d and 0.7 for a metal's p."}, "notes": ["Our DFT code projects the states on free atoms' orbitals, made orthogonal by Löwdin's method, and our own script averages over energy, so counts and shares are approximate.", "A shell's centre is the mean energy of the middle 80% of its filled states, over all its element's atoms, and its marks are the means around their 10% and 90% points. Its count includes its share of the bonds, so a formally empty shell has one too.", "Energies are from the valence-band top, and states are counted down to −17 eV. A shell may have gaps between its marks, so its centre is a mean and needn't be a level. Weight in a distant band can pull a mark far out, and the centre too.", "The shares of the highest filled and the lowest empty state are means over any states that are degenerate with them. Those within 0.3 eV can differ, since a flatter band nearby can outweigh that state.", "The rest of the states lies in shells that aren't named, such as most elements' outer s, or in no orbital, as between the atoms. Most metals' empty p shells aren't projected on, so their neighbours' counts and shares take in part of that weight.", "The empty d shell of Cs isn't projected on, so the other atoms' shares take in part of that weight.", "These states are calculated without spin–orbit coupling, which would split Br 4p, Cs 5p and Pb 6p.", "The remaining notes are on the crystal's structure and ground state.", "Without spin–orbit coupling, the gap in r²SCAN+rVV10 of a halide of Tl or Pb is typically about 10% too narrow.", "With spin–orbit coupling a gap in r²SCAN+rVV10 is usually too narrow, so it needn't be nearer the real one than the gap without."], "structure": {"cell": {"a": 4.452, "b": 14.81, "c": 10.977}, "sites": [["Cs", "4c", 0, 0.2627, 0.25], ["Pb", "4a", 0, 0, 0], ["Br", "8f", 0, 0.3648, 0.551], ["Cl", "4c", 0, 0.9418, 0.25]], "relaxed_in": "r²SCAN+rVV10", "starting_structure": "a calculated one, made by putting other elements into a structure from the Materials Project or the Crystallography Open Database and relaxing it with the learned potential PET-OMat"}, "values": {"filled_shells": {"Cs 5p": {"electrons_per_atom": 6.0, "centre_eV": -6.87, "lower_mark_eV": -7.1, "upper_mark_eV": -6.6}, "Pb 6s": {"electrons_per_atom": 2.0, "centre_eV": -6.27, "lower_mark_eV": -7.7, "upper_mark_eV": -0.5}, "Pb 6p": {"electrons_per_atom": 1.3, "centre_eV": null, "lower_mark_eV": null, "upper_mark_eV": -1.9}, "Br 4p": {"electrons_per_atom": 5.5, "centre_eV": -1.51, "lower_mark_eV": -2.8, "upper_mark_eV": -0.7}, "Cl 3p": {"electrons_per_atom": 5.6, "centre_eV": -1.81, "lower_mark_eV": -3.3, "upper_mark_eV": -1.0}}, "shares_within_0.3_eV_of_the_valence_band_top_percent": {"Br 4p": 54, "Cl 3p": 24, "Pb 6s": 20, "Pb 6p": 1, "the rest": 1}, "shares_within_0.3_eV_of_the_conduction_band_bottom_percent": {"Pb 6p": 76, "Br 4p": 7, "Cl 3p": 2, "the rest": 15}, "shares_of_the_highest_filled_state_percent": {"Br 4p": 53, "Cl 3p": 25, "Pb 6s": 21, "the rest": 1}, "shares_of_the_lowest_empty_state_percent": {"Pb 6p": 76, "Br 4p": 5, "Cl 3p": 1, "the rest": 18}}, "ground_state": {"method": "r²SCAN+rVV10", "program": "our DFT code", "energy_above_hull_meV_per_atom": 12, "magnetic_order": "none"}, "notes_on_the_results": {"notes": ["Part of Pb 6p lies far down, among the s bands, which pull its lower mark down to −13.9 eV, and can pull its centre too, which comes out at −3.87 eV, so neither is given as a value.", "The highest energy at which Cs 5p holds most of the states is −6.69 eV, with no empty range between that and the next filled states."]}, "run_times": {"this_property": ["Our DFT code, r²SCAN+rVV10 single point with density of states (10 atoms, 108 k-points, 845-point k-mesh for the density of states): 33 s on 16 vCPUs (Intel Xeon)."]}}